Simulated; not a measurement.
{"formula": "Ca2Rh2Sn", "space_group": "C2/c", "property": "plasma frequency and Fermi velocity", "method": {"name": "r²SCAN", "program": "The DFT code and BoltzTraP2 26.3.1", "known_error": "In our tests on 28 metals, its plasma frequencies missed the measured ones by 13% in the median and were mostly too high, most of all in the magnets Fe and FeSn, at 1.7 and 2.6 times the measured."}, "notes": ["BoltzTraP2 interpolated the bands from 690 irreducible k-points. The sums over the Fermi surface are at 300 K, without spin–orbit coupling. The plasma frequency is Drude's, unscreened. All electrons are taken to have one mean free path λ, which isn't calculated. Correlations that make electrons heavier are left out."], "values": {"plasma_frequency_eV": 2.51, "rms_fermi_velocity_1e5_m_per_s": 3.6, "resistivity_times_mean_free_path_1e-16_ohm_m2": 30.3, "lowest_plasma_frequency_eV": 1.87, "highest_plasma_frequency_eV": 3.38, "resistivity_times_mean_free_path_along_best_axis_1e-16_ohm_m2": 17.2, "resistivity_times_mean_free_path_along_worst_axis_1e-16_ohm_m2": 51.9}, "structure": {"cell": {"a": 10.081, "b": 5.732, "c": 7.913, "beta": 104.3}, "sites": [["Ca", "8f", 0.1459, 0.142, 0.1453], ["Rh", "8f", 0.1394, 0.3505, 0.5086], ["Sn", "4e", 0, 0.6166, 0.25]], "relaxed_in": "r²SCAN", "starting_structure": "a calculated one from the Open Quantum Materials Database"}, "ground_state": {"method": "r²SCAN", "program": "dft", "energy_above_hull_meV_per_atom": 3, "magnetic_order": "none"}, "notes_on_the_results": {"notes": ["The plasma frequency is 3.38 eV at 2° from [10−1], 2.00 along b and 1.87 at 16° from [101], with a root mean square of 2.51. On their own k-mesh, these sums have 0.41 states per eV and atom at the Fermi level.", "The resistivity times λ is 17.2 × 10⁻¹⁶ Ω m² along [10−1], 46.0 along b and 51.9 at 15° from [101], with a harmonic mean of 30.3."]}, "run_times": {"this_property": ["r²SCAN single point with band energies, 5 runs (10 atoms, 200 k-points): from 12 s (bands at 93 k-points) to 28 s (bands at 690 k-points) on 16 vCPUs (AMD EPYC), summing to 1.8 min.", "BoltzTraP2, band interpolation and Boltzmann transport, 3 runs (10 atoms, 5 bands): from 4 s (93 irreducible k-points) to 6 s (690 irreducible k-points) on 4 vCPUs (AMD EPYC), summing to 15 s.", "Together these used 29 vCPU-minutes."]}}